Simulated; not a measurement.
{"formula": "Y5Rh2O12", "space_group": "C2/m", "property": "magnetic ground state among collinear orders", "method": {"name": "r²SCAN", "program": "dft", "known_error": "On oxides and halides that come out as metals without a U in our tests, it told rightly whether a magnet has a net moment or is an antiferromagnet in 25 of 44, and gave moments to 32 of 38 that have no magnetic order. Its competing phases and elements may have used any of our builds. Put on one zero, their energies agreed within 0.13 meV per atom in nine of ten, but about one magnetic run in fifty ended in another state."}, "notes": ["The moments are spins alone, and a site's is that within a sphere whose radius is about 0.4 of its atom's shortest bond. That holds only a third to three quarters of a 4d or 5d ion's spin.", "A label such as O1 counts that element's sites, in the structure's order.", "Without a U, r²SCAN can turn an insulating oxide or halide with moments into a metal.", "r²SCAN can give a metal moments that are too large, or that the real one lacks, and can choose the wrong order."], "caution": "Some of these results are doubtful; see the notes after them.", "structure": {"cell": {"a": 12.276, "b": 5.868, "c": 7.223, "beta": 107.23}, "sites": [["Y", "2a", 0, 0, 0], ["Y", "4i", 0.3027, 0, 0.1399], ["Y", "4i", 0.309, 0, 0.6703], ["Rh", "4h", 0, 0.2463, 0.5], ["O", "4i", 0.0002, 0, 0.681], ["O", "4i", 0.4997, 0, 0.312], ["O", "8j", 0.1524, 0.2492, 0.0741], ["O", "8j", 0.1648, 0.2638, 0.5832]], "relaxed_in": "r²SCAN", "starting_structure": "a calculated one from the Alexandria database"}, "values": {"magnetic_order": "ferromagnetic", "kind_of_order_is_decided_in_this_method": false, "net_moment_μB_per_formula_unit": 3.0, "magnetisation_T": 0.14, "site_moments_μB": {"Rh": 0.7, "O1": 0.17, "O2": 0.04, "O4": 0.16}, "spin_polarisation_at_fermi_level_percent": -100, "whole_band_gap_of_the_insulating_spin_eV": 2.67, "list_of_orders": [{"order": "parallel spins", "energy_meV_per_magnetic_atom": 0}, {"order": "spins opposed in none of the Rh–Rh pairs at 2.89 Å, none at 2.98 Å, none at 6.14 Å and all at 7.22 Å", "energy_meV_per_magnetic_atom": 0.2}, {"order": "spins opposed in none of the Rh–Rh pairs at 2.89 Å, none at 2.98 Å, all at 6.14 Å and none at 7.22 Å", "energy_meV_per_magnetic_atom": 5.0}, {"order": "spins opposed in none of the Rh–Rh pairs at 2.89 Å, none at 2.98 Å, all at 6.14 Å and all at 7.22 Å", "energy_meV_per_magnetic_atom": 5.5}, {"order": "spins opposed in all of the Rh–Rh pairs at 2.89 Å, none at 2.98 Å, half at 6.14 Å and all at 7.22 Å", "energy_meV_per_magnetic_atom": 29}]}, "ground_state": {"method": "r²SCAN", "program": "dft", "energy_above_hull_meV_per_atom": 0}, "notes_on_the_results": {"notes": ["By their coarse meshes of k-points, the list's energies can be several meV off.", "The polarisation is averaged over about 0.1 eV, and is negative since it favours the minority spin.", "The magnetic order is undecided, since the lowest states are too close to rank with confidence. One of them has opposed spins and no net moment, and the values are for another.", "This is the lowest state found from 13 collinear starts. The list's distances and energies, per Rh, are from rougher runs with fewer k-points, on the structure relaxed from parallel spins. With the full k-points, and relaxed only where that promised a gain, the best other state lies 0.3 meV per Rh higher. The list leaves out further states, from +23 up.", "It is a half-metal, with its gap in the majority spin.", "The ground state leaves out spin–orbit coupling, which is strong on Rh, and can change or remove the moments, and with them the order and any gap."]}}